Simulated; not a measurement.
{"formula": "Ba4Ga2Te2S5", "space_group": "P4/mbm", "property": "band gap under pressure", "method": {"name": "r²SCAN+rVV10, from cells of slightly less and more volume with the shape and atoms relaxed, at 0 K", "program": "dft", "known_error": "In our tests of r²SCAN on nine mostly stiff crystals without moments, the gap's dE/d ln V was on average 1.0 eV from the measured one and its dE/dP 7 meV per GPa, though a soft crystal's error per GPa can be many times that."}, "notes": ["The slopes leave out spin–orbit coupling, which can change them.", "The remaining notes are on the crystal's structure and ground state.", "The gap in r²SCAN+rVV10 is typically 20 to 30% too narrow, by our tests.", "With spin–orbit coupling a gap in r²SCAN+rVV10 is usually too narrow, so it needn't be nearer the real one than the gap without."], "caution": "Some of these results are doubtful; see the notes after them.", "values": {"gap_slope_with_pressure_meV_per_GPa": -2.3, "gap_slope_with_log_volume_eV": 0.1, "least_direct_gap_slope_with_log_volume_eV": 0.16, "hydrostatic_bulk_modulus_GPa": 42.1}, "structure": {"cell": {"a": 8.311, "c": 10.62}, "sites": [["Ba", "4e", 0, 0, 0.2918], ["Ba", "4g", 0.1596, 0.6596, 0], ["Ga", "4f", 0, 0.5, 0.3371], ["Te", "4h", 0.1717, 0.6717, 0.5], ["S", "2a", 0, 0, 0], ["S", "8k", 0.35, 0.85, 0.2037]], "relaxed_in": "r²SCAN+rVV10", "starting_structure": "a guess, made by putting other elements into another crystal's structure, and relaxing or resizing it with learned potentials"}, "ground_state": {"method": "r²SCAN+rVV10", "program": "dft", "energy_above_hull_meV_per_atom": 0, "band_gap_eV": 2.39, "band_gap_with_spin_orbit_eV": 2.24, "magnetic_order": "none"}, "notes_on_the_results": {"notes": ["With 2% less and more volume (steps of 0.02 in ln V), and the shape and atoms relaxed, the pressure changes by +0.88 and −0.80 GPa, which is a bulk modulus of 42.1 GPa. Each 1% of volume changes a by 0.37% and c by 0.26%.", "The r²SCAN+rVV10 gap changes by −3 meV when squeezed and by +1 meV when stretched, so dE/d ln V is 0.10 eV and dE/dP is −2.3 meV per GPa. The two sides differ, so that slope is rough.", "The least direct gap changes by −4 meV when squeezed and by +2 meV when stretched, so its dE/d ln V is 0.16 eV and its dE/dP is −3.7 meV per GPa.", "A slope of under 1 eV in the volume is within the method's error, so even its sign is unsure."]}, "run_times": {"this_property": ["r²SCAN+rVV10 relaxation in a fixed cell, 5 runs (26 atoms, 64 k-points): from 16 s (1 step) to 34 s (4 steps) on 16 vCPUs (AMD EPYC), summing to 2.0 min.", "r²SCAN+rVV10 single point with band energies, 3 runs (26 atoms, 3×3×3 k-mesh, bands at 22 k-points): 13 to 15 s each on 16 vCPUs (AMD EPYC), summing to 43 s.", "Together these used 43 vCPU-minutes."]}}